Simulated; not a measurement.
{"formula": "TaNb6Pt", "space_group": "Amm2", "property": "plasma frequency and Fermi velocity", "method": {"name": "r²SCAN", "program": "The DFT code and BoltzTraP2 26.3.1", "known_error": "In our tests on 28 metals, its plasma frequencies missed the measured ones by 13% in the median and were mostly too high, most of all in the magnets Fe and FeSn, at 1.7 and 2.6 times the measured."}, "notes": ["BoltzTraP2 interpolated the bands from 1692 irreducible k-points. The sums over the Fermi surface are at 300 K, without spin–orbit coupling. The plasma frequency is Drude's, unscreened. All electrons are taken to have one mean free path λ, which isn't calculated. Correlations that make electrons heavier are left out."], "caution": "The crystal's structure or ground state is in some doubt; see the notes after the results.", "structure": {"cell": {"a": 4.551, "b": 9.388, "c": 6.537}, "sites": [["Ta", "2a", 0, 0, 0], ["Nb", "2a", 0, 0, 0.4883], ["Nb", "2b", 0.5, 0, 0.2465], ["Nb", "4d", 0, 0.2488, 0.7442], ["Nb", "4e", 0.5, 0.2487, 0.9953], ["Pt", "2b", 0.5, 0, 0.7463]], "relaxed_in": "r²SCAN", "starting_structure": "a calculated one from the Alexandria database"}, "values": {"plasma_frequency_eV": 4.92, "rms_fermi_velocity_1e5_m_per_s": 5.32, "resistivity_times_mean_free_path_1e-16_ohm_m2": 11.7, "lowest_plasma_frequency_eV": 4.43, "highest_plasma_frequency_eV": 5.48, "resistivity_times_mean_free_path_along_best_axis_1e-16_ohm_m2": 9.82, "resistivity_times_mean_free_path_along_worst_axis_1e-16_ohm_m2": 13.4}, "ground_state": {"method": "r²SCAN", "program": "dft", "energy_above_hull_meV_per_atom": 27, "magnetic_order": "none"}, "notes_on_the_results": {"notes": ["The plasma frequency is 5.48 eV along c, 4.79 along a and 4.43 along b, with a root mean square of 4.92. On their own k-mesh, these sums have 0.57 states per eV and atom at the Fermi level.", "The resistivity times λ is 9.82 × 10⁻¹⁶ Ω m² along c, 12.5 along a and 13.4 along b, with a harmonic mean of 11.7.", "The remaining notes are on the crystal's structure and ground state.", "Another structure of this formula, one from Alexandria in space group Pm-3, lies 7 meV per atom below the crystal."]}, "run_times": {"this_property": ["r²SCAN single point with band energies (8 atoms, 336 k-points, bands at 96 k-points): 27 s on 4 vCPUs (AMD EPYC).", "r²SCAN single point with band energies, 7 runs (8 atoms, 336 k-points): from 14 s (bands at 257 k-points) to 28 s (bands at 846 k-points) on 16 vCPUs (AMD EPYC), summing to 2.5 min.", "BoltzTraP2, band interpolation and Boltzmann transport, 4 runs (8 atoms, 8 bands): from 5 s (96 irreducible k-points) to 26 s (1,692 irreducible k-points) on 4 vCPUs (AMD EPYC), summing to 49 s.", "Together these used 46 vCPU-minutes."]}}